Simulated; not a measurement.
{"formula": "RbAg4Cl7", "space_group": "Immm", "property": "orbital make-up of the electronic states", "method": {"name": "r²SCAN+rVV10, with Löwdin's projections of the states", "program": "our DFT code", "known_error": "In our tests on 61 crystals, our DFT code and VASP agreed within 0.05 eV on a centre and 1 point on a share nine times in ten, but another choice of orbitals often changes a share by 10 to 60% of itself, and typically moves a centre by 0.1 eV, or by 0.3 for an early metal's d and 0.7 for a metal's p."}, "notes": ["Our DFT code projects the states on free atoms' orbitals, made orthogonal by Löwdin's method, and our own script averages over energy, so counts and shares are approximate.", "A shell's centre is the mean energy of the middle 80% of its filled states, over all its element's atoms, and its marks are the means around their 10% and 90% points. Its count includes its share of the bonds, so a formally empty shell has one too.", "Energies are from the Fermi level, and states are counted down to −12 eV, or −17 for Rb 4p and Cl 3p. A shell may have gaps between its marks, so its centre is a mean and needn't be a level. Weight in a distant band can pull a mark far out, and the centre too.", "Densities of states are of both spins, and are converged to about 5%, except beside narrow peaks and in dips. Those at the Fermi level are averaged over about 0.1 eV, so beside a steep edge they take in its tail.", "The empty d shell of Rb isn't projected on, though those of Ca, Sr and Ba are. So the other atoms' figures take in part of that weight, and can read up to about a fifth higher than they would beside one of those three.", "The rest of the states lies in shells that aren't named, such as most elements' outer s, or in no orbital, as between the atoms. Most metals' empty p shells aren't projected on, so their neighbours' counts and shares take in part of that weight.", "These states are calculated without spin–orbit coupling, which would split Rb 4p."], "caution": "The crystal's structure or ground state is in some doubt; see the notes after the results.", "values": {"filled_shells": {"Rb 4p": {"electrons_per_atom": 6.0, "centre_eV": -9.5, "lower_mark_eV": -9.5, "upper_mark_eV": -9.5}, "Ag 4d": {"electrons_per_atom": 9.7, "centre_eV": -2.88, "lower_mark_eV": -4.6, "upper_mark_eV": -1.1}, "Cl 3p": {"electrons_per_atom": 5.5, "centre_eV": -2.77, "lower_mark_eV": -5.0, "upper_mark_eV": -0.9}}, "states_at_the_fermi_level_per_eV_per_atom": 0.38, "mean_states_per_eV_per_atom_in_ranges_from_the_fermi_level": {"−1.5 to 0 eV": 0.8, "−0.3 to 0 eV": 0.67, "0 to 0.3 eV": 0.38, "0 to 1.5 eV": 0.11}, "shares_at_the_fermi_level_percent": {"Cl 3p": 57, "Ag 4d": 41, "the rest": 2}, "states_at_the_fermi_level_per_eV_per_atom_of_its_element": {"Ag 4d": 0.47, "Cl 3p": 0.37}}, "structure": {"cell": {"a": 5.238, "b": 5.258, "c": 20.662}, "sites": [["Rb", "2a", 0, 0, 0], ["Ag", "4i", 0, 0, 0.3809], ["Ag", "4j", 0.5, 0, 0.2491], ["Cl", "2c", 0.5, 0.5, 0], ["Cl", "4i", 0, 0, 0.2546], ["Cl", "4j", 0.5, 0, 0.1169], ["Cl", "4j", 0.5, 0, 0.3824]], "relaxed_in": "r²SCAN+rVV10", "starting_structure": "a calculated one from the Alexandria database"}, "ground_state": {"method": "r²SCAN+rVV10", "program": "our DFT code", "energy_above_hull_meV_per_atom": 19, "magnetic_order": "none"}, "notes_on_the_results": {"notes": ["Within 1.5 eV of the Fermi level the density of states, per eV and atom and averaged over about 0.1 eV, is highest (1.44) at −1.35 eV. Within 1.5 eV of the Fermi level it is lowest (0.000) at the upper end of that range.", "The remaining notes are on the crystal's structure and ground state.", "The crystal's structure is within 0.1 Å of space group I4/mmm.", "The crystal's relaxation began in space group Imm2 with 12 atoms in the primitive cell, and ended within 0.03 Å of the higher symmetry of space group Immm.", "By the formula's charges, there are holes on its Ag or its anions, which r²SCAN+rVV10 may spread too far. So the real crystal may have moments or a gap, as most other salts with such holes do in our calculations."]}, "run_times": {"this_property": ["Our DFT code, r²SCAN+rVV10 single point with density of states (12 atoms, 7×7×7 k-mesh, 13×13×13 k-mesh for the density of states): 2.9 min on 16 vCPUs (Intel Xeon)."]}}